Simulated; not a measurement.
{"formula": "V3Zn3N", "space_group": "Fd-3m", "property": "Bader charges", "method": {"name": "r²SCAN, with Bader's analysis of the density", "program": "our DFT code", "known_error": "In our tests on over 100 crystals, our DFT code's and VASP's mean charges of an element differed by 0.01 e in the median, and by about 0.3 e at most, in perchlorates, where our DFT code's match a calculation with all the electrons."}, "notes": ["Sites are numbered by element in the order of the structure's list, and are given only where an element's atoms differ by 0.05 e or more.", "A Bader charge is not an oxidation state: in a salt it's usually smaller, and in an alloy it also counts how the atoms share the space.", "Our own script averages the atoms' charges, and gives any maximum of the density on a bond between two like atoms of a non-metal or metalloid to those atoms.", "Electrons between the atoms, as in an electride, count as an atom's unless the density has a maximum there."], "structure": {"origin_choice": 2, "cell": {"a": 11.007}, "sites": [["V", "48f", 0.4484, 0.125, 0.125], ["Zn", "16c", 0, 0, 0], ["Zn", "32e", 0.2101, 0.2101, 0.2101], ["N", "16d", 0.5, 0.5, 0.5]], "relaxed_in": "r²SCAN", "starting_structure": "a calculated one from the Alexandria database"}, "values": {"mean_charges_e": {"V": 1.01, "Zn": -0.42, "N": -1.79}, "charges_of_unlike_sites_e": {"Zn1": -0.29, "Zn2": -0.48}, "mean_basin_volumes_Å3": {"V": 10.7, "Zn": 13.7, "N": 10.2}}, "ground_state": {"method": "r²SCAN", "program": "our DFT code", "energy_above_hull_meV_per_atom": 48, "magnetic_order": "none"}, "run_times": {"this_property": ["Our DFT code, r²SCAN single point with Bader charges (28 atoms, 7×7×7 k-mesh): 41 s on 16 vCPUs (Intel Xeon)."]}}